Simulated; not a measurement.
{"formula": "Ga3AlAs4", "space_group": "P-43m", "property": "lattice thermal conductivity", "of": {"temperature_K": 300}, "method": {"name": "the phonons' Boltzmann equation with three-phonon, four-phonon and isotope scattering, and wave-like tunnelling between branches, on forces from r²SCAN", "program": "The DFT code, phono3py 4.13 and FourPhonon 1.3, with our own scripts for the force constants", "known_error": "In our test of r²SCAN near 300 K on 44 crystals that are bonded in three dimensions, it lay typically 13% above single crystals' measured values and 50% above polycrystals', and one in ten was off by a factor of 2."}, "notes": ["The conductivity is the ordered model's. Scattering by disorder is left out, so the disordered alloy's may be several times lower, above all where it mixes unlike masses.", "The conductivity is a mean over directions, for the perfect lattice as it is at 0 K, whether or not that survives to this temperature.", "The force constants were fitted to the forces in 78 randomly displaced supercells, with Born charges found by perturbation theory with r²SCAN.", "The strongest bonds set the cubic forces' share, which says little of a loosely held atom.", "The carriers' medians are weighted by the heat that each mode carries, and that of the free path needn't be the product of the other two. These medians follow whichever modes still carry the heat, so more scattering can raise them.", "Branches are counted from the lowest at each wavevector.", "The phonons' mesh has 1,331 wavevectors, and a listed mode's share of the heat is that of all its equivalent wavevectors together. The modes nearest Γ also stand for the longer waves that the mesh misses, so their shares, and those of the lowest frequencies, depend on the mesh.", "Tunnelling between branches is in the conductivity, and is left out of the shares of the heat and of the medians. Tunnelling isn't calculated again for any figure in grains, with one isotope or without four-phonon scattering.", "The grains' walls are taken to scatter every phonon.", "Wavevectors q are in the reciprocal axes of the conventional cell.", "The remaining notes are on the crystal's structure and ground state.", "The gap in r²SCAN is typically 20 to 30% too narrow, by our tests."], "structure": {"cell": {"a": 5.671}, "sites": [["Ga", "3c", 0, 0.5, 0.5], ["Al", "1a", 0, 0, 0], ["As", "4e", 0.2498, 0.2498, 0.2498]], "relaxed_in": "r²SCAN", "starting_structure": "an ordered model of a disordered alloy, made by putting other elements into a structure from the Materials Project or the Crystallography Open Database and relaxing it with the learned potential PET-OMat"}, "values": {"conductivity_W_per_m_K": 36, "isotopically_pure_conductivity_W_per_m_K": 36, "conductivity_in_100_nm_grains_W_per_m_K": 13, "lattice_thermal_diffusivity_mm2_per_s": 21, "isochoric_heat_capacity_MJ_per_m3_K": 1.67, "heat_carriers": {"median_free_path_nm": 270, "median_speed_km_per_s": 2.5, "median_lifetime_ps": 84, "percent_of_heat_capacity_that_carries_half_the_heat": 1.5}, "frequency_below_which_heat_is_carried_cm-1": {"50%": 53, "90%": 113}, "percent_of_heat_by_frequency_cm-1": {"0 to 20": 7, "20 to 40": 21, "40 to 60": 23, "60 to 80": 20, "80 to 100": 12, "100 to 120": 7, "120 to 140": 2, "140 to 160": 1, "160 to 180": 1, "over 180": 4}, "percent_of_heat_by_branch": {"1": 29, "2": 21, "3": 23, "4": 4, "5": 2, "6": 4, "7 to 24": 17}, "modes_that_carry_the_most_heat": [{"branch": 3, "at": "q = (1/11, 0, 0)", "equivalent_wavevectors": 6, "frequency_cm-1": 26, "speed_km_per_s": 4.9, "lifetime_ps": 510, "percent_of_heat": 6.4}, {"branch": 3, "at": "q = (1/11, 1/11, 0)", "equivalent_wavevectors": 12, "frequency_cm-1": 40, "speed_km_per_s": 5.1, "lifetime_ps": 190, "percent_of_heat": 4.6}, {"branch": 1, "at": "q = (1/11, 1/11, 0)", "equivalent_wavevectors": 12, "frequency_cm-1": 19, "speed_km_per_s": 2.5, "lifetime_ps": 600, "percent_of_heat": 3.3}, {"branch": 1, "at": "q = (2/11, 1/11, 0)", "equivalent_wavevectors": 24, "frequency_cm-1": 33, "speed_km_per_s": 3.0, "lifetime_ps": 240, "percent_of_heat": 3.1}, {"branch": 3, "at": "q = (2/11, 1/11, 0)", "equivalent_wavevectors": 24, "frequency_cm-1": 61, "speed_km_per_s": 4.7, "lifetime_ps": 85, "percent_of_heat": 2.6}, {"branch": 1, "at": "q = (2/11, 1/11, 1/11)", "equivalent_wavevectors": 24, "frequency_cm-1": 36, "speed_km_per_s": 2.8, "lifetime_ps": 220, "percent_of_heat": 2.4}, {"branch": 1, "at": "q = (3/11, 2/11, 1/11)", "equivalent_wavevectors": 48, "frequency_cm-1": 49, "speed_km_per_s": 2.2, "lifetime_ps": 170, "percent_of_heat": 2.2}, {"branch": 3, "at": "q = (2/11, 0, 0)", "equivalent_wavevectors": 6, "frequency_cm-1": 52, "speed_km_per_s": 4.7, "lifetime_ps": 260, "percent_of_heat": 2.1}], "heat_capacity_weighted_anharmonic_linewidth_percent_of_frequency": 0.36, "cubic_forces_at_classical_thermal_displacements_percent_of_harmonic": 16, "four_phonon_percent_of_heat_carrying_phonons_scattering": 10, "tunnelling_percent_of_conductivity": 1}, "ground_state": {"method": "r²SCAN", "program": "dft", "energy_above_hull_meV_per_atom": 3, "magnetic_order": "none"}, "notes_on_the_results": {"notes": ["The conductivity would be 11% higher without four-phonon scattering, and 2% lower in the relaxation-time approximation.", "Our own correction for the longest sound waves, which phono3py's mesh samples poorly, gives 9% of the conductivity.", "A separate calculation of its harmonic spectrum, by frozen waves, found no imaginary mode at its own wavevectors."]}, "run_times": {"this_property": ["Drawing of randomly displaced supercells: 1 s on 4 vCPUs (Intel Xeon).", "r²SCAN single point, 36 runs: from 6 s (32 atoms, 12 k-points) to 22 s (40 atoms, 16 k-points) on 16 vCPUs, summing to 6.9 min.", "r²SCAN single point, 46 runs: from 9 s (24 atoms, 2×2×2 k-mesh) to 38 s (40 atoms, 6 k-points) on 4 vCPUs, summing to 17 min.", "r²SCAN DFPT permittivity and Born charges with their ground state (8 atoms, 128 k-points, 432-point k-mesh for the density and further k-points of its own for the field's response): 56 s on 4 vCPUs (AMD EPYC).", "phono3py and FourPhonon, phonon Boltzmann transport with three-phonon scattering and randomly sampled four-phonon processes, after a fit of force constants to given forces (8 atoms, 1,331 three-phonon q-points): 59 s on 16 vCPUs (Intel Xeon).", "Together these used 3.3 vCPU-hours."]}}